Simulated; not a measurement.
{"material": "amorphous SiO₂/largely crystalline HfO₂ with an oxide layer of 75% Mo and 25% Ta", "family": "dipole layers between amorphous silica and largely crystalline hafnia", "design": {"dopant": "Ta", "codopant": "Mo", "share": 75}, "added_cations_1e14_per_cm2": {"Mo": 5.44, "Ta": 1.81}, "method": "Learned potentials made this structure. NEP89 quenched the two films, and PET-MAD relaxed them, and then, with every mass set to 25 u, melted the middle of the stack at 5000 K, held it at 3200 K for 4.5 ps, cooled it to 1400 K in 9 ps and then to 100 K, and relaxed it. r²SCAN at 500 eV (PAW, Γ point, dipole correction) then relaxed it for up to 12 steps, towards 0.12 eV/Å. Atoms tagged 0 stayed where the potentials put them, and those tagged 2 moved as one body. The undoped stacks' and crystalline oxides' values were calculated beforehand in the DFT code, with the same PAW files. A threshold shift is the vacuum step of a blank, which is the same stack with a layer of HfO₂, less this stack's.", "check_against_measurements": "This method missed its check: for six elements, differences between mean shifts were 0.32 V off, where 0.25 was allowed and predicting no change gives 0.44. That supports a large change's direction, and not its size. The other quantities are unchecked. No measured shift was compared for Mo.", "limits": "There is no silicon channel, gate metal or fixed charge, and the layer was put at the interface by hand. The potentials have no explicit long-range electrostatics. PET-MAD's energies favour large dipoles more than r²SCAN's do, so it probably exaggerates differences between layers. The slab's free faces can set its gap. The melt's height is fixed by an assumed volume for each oxide, which the added thickness mostly repeats.", "note": "This is one small glass. Its step scatters from glass to glass by 0.6 to 1.2 V, depending on the layer, so only the mean of many is a prediction. A state's shares are as the DFT code divides it among the atoms, and another division would give other shares.", "zero_of_the_shifts": "The blank only adds HfO₂ to HfO₂, which should shift nothing, yet its vacuum step lies 0.26 ± 0.05 V from that of the stack with no layer, for an unknown cause. So the zero of these shifts is unsure by about that much, and those from the blank were mostly more negative than the measured ones.", "threshold_shift_of_all_cells_V": {"mean": -0.42, "standard_error": 0.08, "cells": 127, "mean_from_the_stack_with_no_layer": -0.156}, "r2SCAN": {"vacuum_step_hafnia_less_silica_eV": -1.292, "slab_gap_eV": 1.676, "highest_filled_state_shares": {"O": 0.95, "Si": 0.0, "Hf": 0.05, "Mo": 0.0, "Ta": 0.0}, "lowest_empty_state_shares": {"O": 0.35, "Si": 0.03, "Hf": 0.0, "Mo": 0.61, "Ta": 0.0}, "threshold_shift_V": -0.252, "largest_force_left_eV_per_angstrom": 0.065, "dopants": {"Mo": {"effective_coordination_number": 3.93, "oxygen_bond_angstrom": 1.79, "share_of_its_oxygens_on_Si": 0.27, "share_of_its_oxygens_on_Hf": 0.42}, "Ta": {"effective_coordination_number": 5.39, "oxygen_bond_angstrom": 1.959, "share_of_its_oxygens_on_Si": 0.09, "share_of_its_oxygens_on_Hf": 0.64}}, "Si_O_Si_bridges": 42, "oxygens_on_one_Si": 12, "O_O_bonds": 0}, "structure_from_the_learned_potentials": {"cell_angstrom": [10.5, 10.5, 31.0], "elements": "O Si Si Si O O O Si O O O O O O O Si O O Si Si O O Si O O Si O O Si O Si O Si O Si O O O Si O O O O O Si Si O O O Si O O O O Si O O Si O O O O O Si O Si O Si Si Si O O O O O Hf O Hf O O Hf Hf Hf Hf Hf O O O Hf O O O O Hf O Hf O O O O O O O O O O O O O Hf O Hf Hf O Hf Hf O O O O Hf Hf O O O Hf O O Hf O Hf Hf Hf O O O Hf O O O O Hf O O O O O O Mo Mo O O O O O Mo O Ta O Mo O Mo O Mo O O O O O O O O Ta O O", "tags": "1110101001101010110001001000111010000111111011110110101010000101001110101111211111112121212222212212122212221221222111112111222111222211221221211111111111111111111111111111111", "positions_angstrom": [[1.651, 10.216, 21.26], [6.771, 9.862, 10.502], [10.425, 6.871, 12.741], [6.634, 8.382, 7.682], [1.546, 7.206, 17.42], [3.826, 2.789, 8.997], [8.059, 0.211, 10.965], [9.465, 2.589, 8.45], [0.504, 2.255, 7.986], [0.128, 8.153, 13.72], [10.067, 7.512, 11.29], [0.215, 10.23, 7.944], [6.646, 8.704, 11.653], [9.564, 5.928, 6.263], [5.519, 0.388, 10.586], [0.152, 10.073, 6.308], [0.533, 3.415, 12.057], [7.548, 4.27, 11.341], [8.408, 1.641, 6.014], [4.251, 2.934, 7.458], [5.741, 6.997, 7.684], [5.452, 0.131, 13.154], [5.97, 5.375, 7.605], [7.142, 5.053, 6.542], [5.548, 7.771, 13.595], [5.689, 0.572, 6.276], [8.088, 7.968, 7.139], [10.138, 7.206, 8.573], [0.164, 2.153, 11.149], [2.017, 7.199, 9.78], [6.971, 5.439, 10.42], [8.391, 1.663, 7.648], [3.016, 2.716, 10.387], [6.766, 9.087, 9.125], [2.854, 0.858, 6.321], [1.548, 0.157, 5.649], [4.211, 0.313, 5.606], [1.511, 1.954, 10.138], [9.8, 6.569, 9.996], [1.282, 5.954, 12.52], [5.799, 6.261, 11.233], [8.177, 10.276, 13.555], [2.644, 4.219, 10.877], [4.683, 4.481, 7.158], [0.466, 6.101, 16.944], [5.402, 7.658, 11.937], [9.971, 6.852, 15.851], [9.481, 2.358, 10.053], [3.076, 2.492, 6.396], [7.142, 3.397, 12.634], [0.159, 5.2, 10.245], [6.43, 4.784, 9.041], [8.185, 6.39, 9.989], [9.149, 4.119, 8.054], [9.65, 8.273, 15.009], [2.651, 0.53, 7.931], [3.992, 8.283, 11.505], [9.586, 7.378, 7.04], [9.504, 0.503, 5.615], [8.792, 3.213, 5.615], [6.974, 1.133, 5.425], [3.591, 1.732, 11.541], [6.045, 9.573, 6.77], [5.081, 1.193, 11.934], [5.433, 1.809, 7.312], [8.686, 4.574, 6.56], [10.286, 0.878, 12.063], [8.686, 0.754, 12.363], [1.201, 4.774, 11.419], [1.196, 0.878, 8.565], [8.278, 2.252, 12.822], [10.424, 8.464, 6.143], [8.692, 2.904, 18.868], [1.063, 4.662, 16.63], [0.877, 2.583, 18.985], [6.561, 6.867, 21.361], [10.096, 1.327, 23.76], [3.1, 1.462, 21.324], [3.064, 3.668, 20.549], [8.326, 2.616, 21.85], [8.147, 5.506, 14.962], [8.402, 7.007, 18.579], [10.173, 9.335, 21.244], [6.606, 10.214, 21.508], [6.596, 5.106, 25.148], [4.878, 2.417, 21.963], [4.848, 9.058, 25.513], [6.77, 8.678, 20.405], [4.848, 7.69, 24.043], [4.355, 10.352, 21.46], [3.092, 3.855, 23.563], [6.596, 6.574, 23.754], [10.1, 3.855, 23.566], [10.096, 5.104, 25.151], [3.094, 1.326, 23.757], [10.039, 3.484, 17.365], [4.844, 3.808, 25.513], [1.349, 9.054, 25.514], [5.13, 5.192, 21.713], [10.095, 6.574, 23.758], [4.837, 7.799, 22.01], [1.348, 3.808, 25.525], [1.346, 0.997, 25.575], [8.346, 1.001, 25.574], [4.101, 4.258, 17.031], [8.343, 6.252, 25.572], [6.603, 3.853, 23.565], [4.847, 0.999, 25.567], [1.453, 5.292, 22.154], [4.847, 2.44, 24.042], [6.604, 9.103, 23.56], [5.817, 5.166, 17.891], [1.346, 7.689, 24.04], [1.345, 6.251, 25.572], [8.347, 7.691, 24.04], [10.047, 2.607, 20.732], [7.976, 0.83, 17.414], [7.307, 6.054, 16.867], [1.11, 7.81, 21.915], [9.007, 4.01, 15.815], [10.096, 10.351, 25.146], [9.976, 6.076, 21.581], [9.796, 7.499, 20.045], [6.43, 3.385, 16.93], [3.098, 6.575, 23.758], [6.599, 10.354, 25.144], [10.098, 9.104, 23.559], [8.564, 10.353, 21.776], [6.563, 3.624, 21.41], [7.872, 5.24, 21.462], [1.346, 2.442, 24.049], [8.348, 2.444, 24.047], [3.096, 10.351, 25.144], [8.352, 3.809, 25.524], [5.27, 1.328, 17.619], [1.236, 2.246, 21.873], [3.095, 5.103, 25.149], [6.6, 1.325, 23.755], [6.183, 9.724, 15.564], [4.848, 6.251, 25.575], [8.35, 9.058, 25.516], [3.06, 8.697, 21.345], [3.096, 9.103, 23.558], [0.011, 1.558, 16.94], [3.59, 9.076, 16.491], [3.036, 1.187, 19.304], [8.051, 7.976, 14.655], [9.285, 5.913, 13.359], [6.597, 9.311, 14.016], [3.21, 8.008, 17.725], [6.661, 6.342, 19.364], [1.643, 10.075, 9.916], [3.094, 6.514, 20.548], [3.324, 8.834, 19.292], [8.457, 7.564, 22.054], [4.622, 2.629, 16.478], [8.559, 8.738, 17.814], [9.561, 10.344, 17.608], [9.918, 0.05, 19.496], [1.795, 1.264, 18.024], [1.308, 10.084, 17.808], [2.824, 8.676, 9.989], [2.803, 1.833, 16.664], [3.125, 5.077, 21.556], [9.826, 5.664, 18.056], [5.818, 2.585, 12.208], [6.937, 4.377, 13.891], [9.982, 9.579, 15.845], [4.788, 2.44, 14.817], [10.222, 4.465, 20.506], [6.103, 3.732, 19.395], [3.879, 8.795, 8.677], [6.935, 2.058, 18.467], [6.666, 1.236, 20.115], [4.449, 6.748, 17.693]]}, "structure_after_r2SCAN": {"cell_angstrom": [10.5, 10.5, 31.0], "elements": "O Si Si Si O O O Si O O O O O O O Si O O Si Si O O Si O O Si O O Si O Si O Si O Si O O O Si O O O O O Si Si O O O Si O O O O Si O O Si O O O O O Si O Si O Si Si Si O O O O O Hf O Hf O O Hf Hf Hf Hf Hf O O O Hf O O O O Hf O Hf O O O O O O O O O O O O O Hf O Hf Hf O Hf Hf O O O O Hf Hf O O O Hf O O Hf O Hf Hf Hf O O O Hf O O O O Hf O O O O O O Mo Mo O O O O O Mo O Ta O Mo O Mo O Mo O O O O O O O O Ta O O", "tags": "1110101001101010110001001000111010000111111011110110101010000101001110101111211111112121212222212212122212221221222111112111222111222211221221211111111111111111111111111111111", "positions_angstrom": [[1.238, 10.508, 21.222], [6.763, 9.878, 10.495], [10.39, 6.885, 12.753], [6.634, 8.382, 7.682], [1.309, 7.34, 17.551], [3.826, 2.789, 8.997], [8.042, 0.238, 10.958], [9.465, 2.589, 8.45], [0.504, 2.255, 7.986], [0.083, 8.167, 13.738], [10.058, 7.526, 11.294], [0.215, 10.23, 7.944], [6.641, 8.722, 11.649], [9.564, 5.928, 6.263], [5.502, 0.391, 10.582], [0.152, 10.073, 6.308], [0.519, 3.411, 12.061], [7.539, 4.268, 11.327], [8.408, 1.641, 6.014], [4.251, 2.934, 7.458], [5.741, 6.997, 7.684], [5.376, 0.134, 13.154], [5.97, 5.375, 7.605], [7.142, 5.053, 6.542], [5.514, 7.777, 13.571], [5.689, 0.572, 6.276], [8.088, 7.968, 7.139], [10.138, 7.206, 8.573], [0.151, 2.149, 11.156], [1.992, 7.176, 9.82], [6.975, 5.443, 10.412], [8.391, 1.663, 7.648], [2.999, 2.724, 10.377], [6.766, 9.087, 9.125], [2.854, 0.858, 6.321], [1.548, 0.157, 5.649], [4.211, 0.313, 5.606], [1.501, 1.945, 10.141], [9.795, 6.582, 10.0], [1.242, 5.953, 12.541], [5.8, 6.27, 11.217], [8.094, 10.316, 13.546], [2.617, 4.223, 10.875], [4.683, 4.481, 7.158], [0.295, 6.196, 17.028], [5.404, 7.667, 11.914], [9.859, 6.917, 15.866], [9.478, 2.359, 10.053], [3.076, 2.492, 6.396], [7.117, 3.415, 12.627], [0.135, 5.205, 10.26], [6.43, 4.784, 9.041], [8.18, 6.406, 9.988], [9.149, 4.119, 8.054], [9.577, 8.328, 15.004], [2.651, 0.53, 7.931], [4.004, 8.303, 11.465], [9.586, 7.378, 7.04], [9.504, 0.503, 5.615], [8.792, 3.213, 5.615], [6.974, 1.133, 5.425], [3.571, 1.743, 11.533], [6.045, 9.573, 6.77], [5.053, 1.199, 11.928], [5.433, 1.809, 7.312], [8.686, 4.574, 6.56], [10.258, 0.883, 12.075], [8.654, 0.782, 12.367], [1.176, 4.777, 11.432], [1.196, 0.878, 8.565], [8.265, 2.284, 12.829], [10.424, 8.464, 6.143], [8.404, 3.056, 18.894], [0.892, 4.748, 16.762], [0.537, 2.694, 19.062], [6.15, 7.199, 21.311], [9.658, 1.648, 23.767], [2.674, 1.759, 21.338], [2.615, 4.003, 20.54], [7.88, 2.921, 21.868], [8.017, 5.606, 14.923], [8.15, 7.146, 18.482], [9.706, 9.541, 21.246], [6.187, 10.577, 21.537], [6.158, 5.427, 25.155], [4.455, 2.734, 21.962], [4.409, 9.379, 25.52], [6.281, 9.032, 20.458], [4.41, 8.011, 24.049], [3.93, 10.66, 21.528], [2.654, 4.176, 23.57], [6.158, 6.894, 23.761], [9.661, 4.176, 23.572], [9.658, 5.425, 25.158], [2.656, 1.647, 23.764], [9.788, 3.621, 17.418], [4.405, 4.13, 25.52], [0.911, 9.375, 25.521], [4.718, 5.502, 21.635], [9.657, 6.895, 23.765], [4.395, 8.067, 22.014], [0.91, 4.129, 25.532], [0.907, 1.318, 25.582], [7.908, 1.322, 25.581], [3.924, 4.514, 16.835], [7.904, 6.573, 25.579], [6.165, 4.174, 23.572], [4.409, 1.32, 25.574], [1.015, 5.583, 22.172], [4.408, 2.761, 24.048], [6.165, 9.424, 23.566], [5.567, 5.363, 17.842], [0.907, 8.01, 24.047], [0.907, 6.572, 25.579], [7.909, 8.012, 24.047], [9.617, 2.862, 20.784], [7.699, 0.974, 17.433], [7.085, 6.165, 16.802], [0.683, 8.108, 21.934], [8.834, 4.122, 15.821], [9.658, 10.672, 25.152], [9.537, 6.315, 21.618], [9.387, 7.65, 20.036], [6.184, 3.537, 16.924], [2.66, 6.896, 23.765], [6.16, 10.676, 25.151], [9.66, 9.425, 23.565], [8.178, 10.702, 21.722], [6.133, 3.94, 21.399], [7.451, 5.565, 21.518], [0.907, 2.763, 24.056], [7.91, 2.765, 24.054], [2.657, 10.672, 25.151], [7.913, 4.13, 25.531], [4.977, 1.511, 17.581], [0.824, 2.544, 21.907], [2.657, 5.424, 25.156], [6.162, 1.646, 23.762], [6.115, 9.703, 15.572], [4.41, 6.572, 25.582], [7.911, 9.379, 25.522], [2.643, 9.007, 21.358], [2.657, 9.424, 23.564], [-0.254, 1.699, 16.957], [3.333, 9.211, 16.52], [2.777, 1.442, 19.318], [7.993, 8.01, 14.606], [9.23, 5.938, 13.35], [6.527, 9.336, 14.011], [2.951, 8.204, 17.806], [6.398, 6.621, 19.315], [1.641, 10.063, 9.914], [2.622, 6.819, 20.53], [3.079, 9.114, 19.324], [8.068, 7.928, 22.037], [4.328, 2.804, 16.431], [8.293, 8.842, 17.651], [9.296, 10.466, 17.546], [9.549, 0.021, 19.412], [1.523, 1.458, 18.055], [1.075, 10.272, 17.837], [2.808, 8.655, 9.971], [2.514, 2.09, 16.686], [2.687, 5.4, 21.559], [9.591, 5.779, 18.073], [5.807, 2.576, 12.209], [6.864, 4.422, 13.852], [9.861, 9.666, 15.811], [4.566, 2.528, 14.792], [9.776, 4.705, 20.533], [5.833, 3.989, 19.358], [3.824, 8.756, 8.629], [6.64, 2.235, 18.425], [6.247, 1.527, 20.105], [4.181, 6.937, 17.798]]}, "run_times": ["melt and quench of 2 cells with the learned potential PET-MAD, 64 runs (175 atoms): 2,414 to 6,155 s each on 4 vCPUs (AMD EPYC, Intel Xeon).", "r²SCAN relaxation, 128 runs (175 atoms): 132 to 1,248 s each on 16 vCPUs (AMD EPYC, Intel Xeon).", "HSE06 single point, 4 runs (175 atoms): 655 to 1,782 s each on 16 vCPUs (AMD EPYC, Intel Xeon)."]}